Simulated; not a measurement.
{"formula": "LaAu2Sn2", "space_group": "P2_1/m", "property": "plasma frequency and Fermi velocity", "method": {"name": "r²SCAN", "program": "The DFT code and BoltzTraP2 26.3.1", "known_error": "In our tests on 28 metals, its plasma frequencies missed the measured ones by 13% in the median and were mostly too high, most of all in the magnets Fe and FeSn, at 1.7 and 2.6 times the measured."}, "notes": ["BoltzTraP2 interpolated the bands from 1700 irreducible k-points. The sums over the Fermi surface are at 300 K, without spin–orbit coupling. The plasma frequency is Drude's, unscreened. All electrons are taken to have one mean free path λ, which isn't calculated. Correlations that make electrons heavier are left out."], "values": {"plasma_frequency_eV": 3.78, "rms_fermi_velocity_1e5_m_per_s": 5.91, "resistivity_times_mean_free_path_1e-16_ohm_m2": 22.2, "lowest_plasma_frequency_eV": 3.43, "highest_plasma_frequency_eV": 3.99, "resistivity_times_mean_free_path_along_best_axis_1e-16_ohm_m2": 19.5, "resistivity_times_mean_free_path_along_worst_axis_1e-16_ohm_m2": 26.6}, "structure": {"cell": {"a": 4.692, "b": 4.7, "c": 11.116, "beta": 91.18}, "sites": [["La", "2e", 0.2433, 0.25, 0.2382], ["Au", "2e", 0.198, 0.25, 0.6377], ["Au", "2e", 0.8038, 0.25, 0.0058], ["Sn", "2e", 0.3009, 0.25, 0.8736], ["Sn", "2e", 0.7179, 0.25, 0.495]], "relaxed_in": "r²SCAN", "starting_structure": "a calculated one from the Alexandria database"}, "ground_state": {"method": "r²SCAN", "program": "dft", "energy_above_hull_meV_per_atom": 0, "magnetic_order": "none"}, "notes_on_the_results": {"notes": ["The plasma frequency is 3.99 eV along b, 3.89 at 20° from the normal to the bc plane and 3.43 at 3° from [10−1], with a root mean square of 3.78. On their own k-mesh, these sums have 0.38 states per eV and atom at the Fermi level.", "The resistivity times λ is 19.5 × 10⁻¹⁶ Ω m² along b, 21.7 at 18° from the normal to the bc plane and 26.6 at 18° from c, with a harmonic mean of 22.2."]}, "run_times": {"this_property": ["r²SCAN single point with band energies, 8 runs (10 atoms, 196 k-points): from 10 s (bands at 88 k-points) to 34 s (bands at 850 k-points) on 16 vCPUs (AMD EPYC), summing to 3.4 min.", "BoltzTraP2, band interpolation and Boltzmann transport, 4 runs (10 atoms, 4 bands): from 5 s (88 irreducible k-points) to 14 s (1,700 irreducible k-points) on 4 vCPUs (AMD EPYC), summing to 30 s.", "Together these used 56 vCPU-minutes."]}}